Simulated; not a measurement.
{"formula": "BaBiAs", "space_group": "C2/m", "property": "band gap", "method": {"name": "HSE06, without phonons or spin–orbit coupling, but for the values that name the coupling", "program": "dft", "known_error": "In our tests HSE06 closed several narrow gaps, of up to 0.3 eV, and an optical one of 0.75 eV. A zero can also be false where the real crystal has a lower symmetry."}, "caution": "The crystal's structure or ground state is in some doubt; see the notes after the results.", "structure": {"cell": {"a": 11.257, "b": 4.658, "c": 8.16, "beta": 98.08}, "sites": [["Ba", "4i", 0.106, 0, 0.3214], ["Bi", "4i", 0.3454, 0, 0.038], ["As", "4i", 0.4048, 0, 0.3791]], "relaxed_in": "r²SCAN+rVV10", "starting_structure": "a calculated one from the Alexandria database"}, "values": {"band_gap_eV": 0.0, "band_gap_with_spin_orbit_eV": 0.0}, "ground_state": {"method": "r²SCAN+rVV10", "program": "dft", "energy_above_hull_meV_per_atom": 87, "band_gap_eV": 0.0, "band_gap_with_spin_orbit_eV": 0.0, "magnetic_order": "none"}, "notes_on_the_results": {"notes": ["The valence and conduction bands overlap, by at least 0.56 eV.", "When HSE06 is made self-consistent with spin–orbit coupling, any gap is still under 0.05 eV.", "The remaining notes are on the crystal's structure and ground state.", "Another structure of this formula, one built by analogy with a form of BaSbAs, in space group P2_1/m, lies 85 meV per atom below the crystal."]}, "run_times": {"this_property": ["HSE06 single point with band energies (6 atoms, 72 k-points, bands at 12 k-points): 41 s on 16 vCPUs (Intel Xeon).", "HSE06+SOC single point with band energies (6 atoms, 72 k-points, bands at 4 k-points): 6.2 min on 16 vCPUs (Intel Xeon).", "Together these used 1.8 vCPU-hours."]}}